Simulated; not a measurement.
{"formula": "LaPt", "space_group": "Pnma", "property": "orbital make-up of the electronic states", "method": {"name": "r²SCAN, with Löwdin's projections of the states", "program": "our DFT code", "known_error": "In our tests on 61 crystals, our DFT code and VASP agreed within 0.05 eV on a centre and 1 point on a share nine times in ten, but another choice of orbitals often changes a share by 10 to 60% of itself, and typically moves a centre by 0.1 eV, or by 0.3 for an early metal's d and 0.7 for a metal's p."}, "notes": ["Our DFT code projects the states on free atoms' orbitals, made orthogonal by Löwdin's method, and our own script averages over energy, so counts and shares are approximate.", "A shell's centre is the mean energy of the middle 80% of its filled states, over all its element's atoms, and its marks are the means around their 10% and 90% points. Its count includes its share of the bonds, so a formally empty shell has one too.", "Energies are from the Fermi level, and states are counted down to −12 eV, or −17 for La 5d. A shell may have gaps between its marks, so its centre is a mean and needn't be a level. Weight in a distant band can pull a mark far out, and the centre too.", "Densities of states are of both spins, and are converged to about 5%, except beside narrow peaks and in dips. Those at the Fermi level are averaged over about 0.1 eV, so beside a steep edge they take in its tail.", "The rest of the states lies in shells that aren't named, such as most elements' outer s, or in no orbital, as between the atoms. Most metals' empty p shells aren't projected on, so their neighbours' counts and shares take in part of that weight.", "The d shell of La is wide enough to take in part of the neighbours' states, so its weight in the filled states and at the Fermi level can be too high.", "The f shell of La is empty in the free atom, so its count is mixed in from other states, and its weight in the filled states and at the Fermi level depends much on the projection.", "These states are calculated without spin–orbit coupling, which would split Pt 5d."], "structure": {"cell": {"a": 7.537, "b": 4.615, "c": 5.81}, "sites": [["La", "4c", 0.184, 0.25, 0.1453], ["Pt", "4c", 0.0472, 0.25, 0.6598]], "relaxed_in": "r²SCAN", "starting_structure": "a calculated one from the Alexandria database"}, "values": {"filled_shells": {"La 5d": {"electrons_per_atom": 2.1, "centre_eV": -2.7, "lower_mark_eV": -4.8, "upper_mark_eV": -0.3}, "La 4f": {"electrons_per_atom": 0.2, "centre_eV": -2.59, "lower_mark_eV": -4.2, "upper_mark_eV": -0.4}, "Pt 5d": {"electrons_per_atom": 8.9, "centre_eV": -3.35, "lower_mark_eV": -4.3, "upper_mark_eV": -2.4}}, "states_at_the_fermi_level_per_eV_per_atom": 0.55, "mean_states_per_eV_per_atom_in_ranges_from_the_fermi_level": {"−1.5 to 0 eV": 0.33, "−0.3 to 0 eV": 0.51, "0 to 0.3 eV": 0.72, "0 to 1.5 eV": 0.83}, "shares_at_the_fermi_level_percent": {"La 5d": 64, "Pt 5d": 8, "La 4f": 6, "the rest": 22}, "states_at_the_fermi_level_per_eV_per_atom_of_its_element": {"La 5d": 0.7, "La 4f": 0.065, "Pt 5d": 0.091}}, "ground_state": {"method": "r²SCAN", "program": "our DFT code", "energy_above_hull_meV_per_atom": 0, "magnetic_order": "none"}, "notes_on_the_results": {"notes": ["Within 1.5 eV of the Fermi level the density of states, per eV and atom and averaged over about 0.1 eV, is highest (1.54) at the upper end of that range. Within 1.5 eV of the Fermi level it is lowest (0.007) at the lower end of that range."]}, "run_times": {"this_property": ["Our DFT code, r²SCAN single point with density of states (8 atoms, 240 k-points, 1,512-point k-mesh for the density of states): 28 s on 16 vCPUs (AMD EPYC)."]}}